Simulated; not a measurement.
{"formula": "Sr2VWO6", "space_group": "C2/m", "property": "band gap and magnetic moments under pressure", "method": {"name": "r²SCAN+U (U = 1 eV on V and 3 eV on W), from cells of slightly less and more volume with the shape and atoms relaxed, at 0 K", "program": "dft", "known_error": "In our tests of r²SCAN on nine mostly stiff crystals without moments, the gap's dE/d ln V was on average 1.0 eV from the measured one and its dE/dP 7 meV per GPa, though a soft crystal's error per GPa can be many times that, and those tests say nothing of a magnet's slopes."}, "notes": ["The slopes leave out spin–orbit coupling, which can change them.", "The remaining notes are on the crystal's structure and ground state.", "The crystal's structure is within 0.1 Å of space group I4/m.", "The gap in r²SCAN+U may be too narrow, but a U on Mo or W can also open a gap in a crystal that is really a metal.", "The magnetic orders were compared without spin–orbit coupling, which is strong on W, and can change which is lowest.", "r²SCAN+U can choose the wrong magnetic order, or give one to a crystal that really has none."], "caution": "Some of these results are doubtful; see the notes after them.", "values": {"gap_slope_with_pressure_meV_per_GPa": null, "gap_slope_with_log_volume_eV": null, "least_direct_gap_slope_with_log_volume_eV": null, "log_moment_slope_with_log_volume": null, "hydrostatic_bulk_modulus_GPa": null}, "structure": {"cell": {"a": 7.858, "b": 7.977, "c": 5.561, "beta": 135.04}, "sites": [["Sr", "4g", 0, 0.2512, 0], ["V", "2c", 0, 0, 0.5], ["W", "2d", 0, 0.5, 0.5], ["O", "4h", 0, 0.2497, 0.5], ["O", "4i", 0.2294, 0, 0.4409], ["O", "4i", 0.2794, 0, 0.998]], "relaxed_in": "r²SCAN+U (U = 1 eV on V and 3 eV on W)", "starting_structure": "a calculated one from the Alexandria database"}, "ground_state": {"method": "r²SCAN+U", "program": "dft", "energy_above_hull_meV_per_atom": 0, "band_gap_eV": 0.9, "band_gap_with_spin_orbit_eV": 0.91, "magnetic_order": "antiferromagnetic"}, "notes_on_the_results": {"notes": ["Under pressure the cell's shape doesn't follow smoothly, so the numbers that follow may be far off, and don't count as results. With 2% less and more volume (steps of 0.02 in ln V), and the shape and atoms relaxed, in the same magnetic order, the pressure changes by +3.63 and −3.29 GPa, which is a bulk modulus of 173 GPa. Each 1% of volume changes a by 0.36%, b by 0.30% and c by 0.37%, and the angles too. The r²SCAN+U gap changes by +5 meV when squeezed and by −12 meV when stretched, so dE/d ln V is −0.40 eV and dE/dP is 2.3 meV per GPa. The least direct gap changes by +11 meV when squeezed and by −19 meV when stretched, so its dE/d ln V is −0.75 eV and its dE/dP is 4.3 meV per GPa. The integral of the spin density's size, which is 0.30 μB per atom, changes by −0.68% when squeezed and by +0.71% when stretched, so d ln m/d ln V is 0.35.", "Its elastic constants didn't settle whether the structure is mechanically stable, and these results are for it with its symmetry kept.", "The remaining notes are on the crystal's structure and ground state.", "The lowest calculated mixture of competing phases rests on the fitted energy of W, with which that metal's compounds are usually off by 0.1 eV for each of its atoms, and seldom by over 0.3. Alloys and other metal-rich compounds of W are left out in r²SCAN+U, and one of them might lower the mixture."]}, "run_times": {"this_property": ["r²SCAN+U relaxation in a fixed cell, 11 runs (20 atoms, 150 k-points, spin-polarised): from 23 s (1 step) to 2.9 min (8 steps) on 16 vCPUs, summing to 18 min.", "r²SCAN+U single point with band energies, 3 runs (20 atoms, 150 k-points, bands at 64 k-points, spin-polarised): 26 to 34 s each on 16 vCPUs (Intel Xeon), summing to 88 s.", "Together these used 5.1 vCPU-hours."]}}